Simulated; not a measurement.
{"material": "amorphous Ta₃₄Hf₂₉Y₂₄Ti₁₃ oxide", "family": "amorphous high-κ oxides", "design": {"base": "Ta", "second": "Ti", "second_percent": 13, "third": "Y", "third_percent": 24, "fourth": "Hf", "fourth_percent": 29, "nitrogen": 0}, "nominal_atomic_percent": {"Hf": 9.51, "O": 67.21, "Ta": 11.15, "Ti": 4.26, "Y": 7.87}, "method": "One cell of this glass, which learned potentials quenched from the melt and DFT then relaxed. One cell's values scatter about the glass's. Springs kept the hot anions from pairing. So fast a quench leaves more disorder than a real glass has, and the composition may really crystallise or unmix. VASP then calculated the cells in r²SCAN+rVV10 at one k-point, without spin. A cell counts as relaxed if no force is over 0.15 eV/Å. A learned potential proposes how the ions follow a strain or a field, and directions in which it slides are pinned. That can leave one cell's modulus a fifth too high. The moduli are Voigt's averages, an upper bound. Neighbours are counted within 1.32 times the cation's usual distance to its three nearest anions, and their means are over the cations. The mean bond length averages each kind of bond's median. The formation energy is from the elements' crystals and molecules, whose runs had their own cutoff and k-meshes, with no correction. The electrons' responses are plain r²SCAN's. The spectrum is of independent electrons on a finer mesh, with the empty bands raised by HSE06's shift. Tauc's line is fitted where α is 30,000 to 200,000 per cm, and no gap is given where it ends well below the cells' lowest transitions. The index is at 633 nm, from ε∞ in a finite field, with that spectrum's dispersion.", "check_against_measurements": {"summary": "Against measurements on dense films and bulk glasses of oxides and oxynitrides, this method's mean error, and its root-mean-square error in a change, were: density 1% low and 5% (45 cases); Young's modulus 18% low and 21% (29 cases); index 1% high and 3% (34 cases); dielectric constant κ 3% low and 37% (76 cases); Tauc gap 13% low and 23% (31 cases, and 1 with no value). Over amorphous materials of all sorts, they were 1% high and 2% for 50 bond lengths, and 1% high and 13% for 53 coordination numbers. No formation energy or thermal conductivity was compared.", "properties": {"density": {"bar": "met", "least_change_taken_as_resolved": "12%"}, "Young's modulus": {"bar": "missed, with an error in a change of 21% (23% among films), against a bar of 11% and 64% for predicting no change", "least_change_taken_as_resolved": "26%"}, "refractive index": {"bar": "missed, with an error in a change of 4.1% among films, against a bar of 3.5% and 19% for predicting no change", "least_change_taken_as_resolved": "7%"}, "dielectric constant κ": {"bar": "missed, with an error in a change of 37% (45% among films), against a bar of 15% and 90% for predicting no change", "least_change_taken_as_resolved": "57%"}, "Tauc gap": {"bar": "missed, with an error in a change of 23%, against a bar of 9% and 39% for predicting no change", "least_change_taken_as_resolved": "26%"}, "mean bond length": {"bar": "missed, with an error in a change of 2.7% among films, against a bar of 2% and 22% for predicting no change", "least_change_taken_as_resolved": "4%"}, "mean coordination number": {"bar": "missed, with an error in a change of 13% (15% among films), against a bar of 10% and 69% for predicting no change", "least_change_taken_as_resolved": "17%"}}}, "atoms_in_the_cell": {"Hf": 9, "O": 65, "Ta": 10, "Ti": 5, "Y": 8}, "density_g_per_cm3": 7.211, "youngs_modulus_gpa": 108.824, "mean_coordination": 6.219, "mean_bond_length_angstrom": 2.102, "formation_energy_ev_per_atom": -3.467, "bulk_modulus_gpa": 104.175, "shear_modulus_gpa": 41.038, "failures": [], "structure_from_the_learned_potential": {"cubic_cell_side_angstrom": 10.803, "positions_angstrom": {"Hf": [[7.512, 2.05, 3.54], [2.331, 4.215, 4.914], [3.601, 5.618, 7.899], [0.561, 1.708, 4.074], [4.095, 8.049, 5.825], [1.932, 9.497, 3.383], [1.93, 1.985, 7.55], [7.16, 7.116, 4.587], [9.103, 10.122, 4.411]], "O": [[10.545, 8.826, 8.555], [4.847, 7.19, 7.649], [1.687, 6.519, 8.199], [4.995, 1.199, 3.287], [6.203, 7.539, 10.054], [7.11, 5.41, 7.946], [0.383, 10.398, 4.446], [3.978, 3.641, 1.5], [4.595, 6.109, 1.384], [7.249, 0.194, 4.264], [1.329, 2.723, 0.476], [3.159, 6.14, 5.945], [2.926, 8.596, 1.712], [5.738, 8.776, 1.473], [1.484, 0.452, 2.357], [7.605, 5.446, 0.241], [10.298, 5.463, 7.155], [6.278, 10.468, 9.358], [6.578, 2.642, 5.243], [9.421, 1.223, 3.516], [0.881, 0.384, 7.341], [5.581, 2.19, 10.445], [4.912, 7.129, 3.975], [5.09, 4.612, 9.599], [10.435, 0.979, 0.043], [9.023, 0.055, 8.851], [8.807, 0.116, 6.291], [8.774, 2.651, 9.521], [6.917, 1.223, 1.654], [4.454, 9.693, 7.262], [9.168, 3.298, 1.257], [1.987, 4.105, 6.997], [6.384, 3.642, 2.443], [4.836, 4.069, 7.152], [2.619, 4.244, 9.342], [8.697, 3.898, 3.745], [8.84, 6.192, 5.113], [10.541, 4.879, 10.067], [3.98, 1.718, 7.591], [2.218, 8.612, 6.434], [4.253, 3.75, 4.365], [2.349, 2.038, 5.364], [9.59, 8.588, 5.838], [1.207, 3.431, 3.344], [9.023, 9.3, 0.397], [7.482, 8.559, 7.896], [1.237, 9.833, 10.596], [10.568, 2.713, 5.657], [4.019, 9.092, 9.825], [9.415, 6.13, 2.055], [0.557, 5.344, 4.856], [0.322, 2.884, 8.57], [2.948, 5.551, 3.361], [6.154, 8.625, 5.431], [8.455, 3.788, 6.549], [6.879, 6.173, 2.738], [6.207, 5.319, 5.093], [8.008, 8.626, 3.338], [6.688, 2.37, 7.95], [1.73, 5.57, 0.855], [0.984, 7.809, 3.741], [2.352, 1.002, 9.384], [3.68, 0.899, 0.974], [3.575, 6.616, 10.022], [3.66, 9.629, 4.37]], "Ta": [[5.605, 8.983, 8.567], [8.14, 4.758, 2.031], [3.279, 4.95, 0.212], [5.061, 2.063, 1.529], [0.701, 4.928, 8.415], [10.301, 3.028, 10.563], [4.234, 7.966, 0.58], [1.826, 0.884, 0.419], [4.831, 5.324, 3.298], [9.054, 9.41, 7.487]], "Ti": [[6.621, 4.171, 6.456], [10.241, 10.011, 10.157], [9.619, 4.573, 5.375], [6.533, 5.748, 9.547], [5.15, 2.741, 8.628]], "Y": [[7.718, 7.749, 1.173], [5.696, 9.764, 3.445], [0.627, 7.245, 5.996], [0.756, 5.889, 2.708], [2.166, 9.647, 8.372], [4.577, 1.776, 5.379], [7.524, 1.063, 10.343], [9.299, 1.968, 7.416]]}}, "structure_relaxed_by_dft": {"cubic_cell_side_angstrom": 10.758, "positions_angstrom": {"Hf": [[7.496, 2.046, 3.526], [2.344, 4.214, 4.89], [3.592, 5.579, 7.857], [0.58, 1.699, 4.069], [4.089, 8.016, 5.783], [1.933, 9.459, 3.416], [1.911, 1.992, 7.536], [7.165, 7.119, 4.572], [9.058, 10.097, 4.384]], "O": [[10.5, 8.749, 8.49], [4.815, 7.169, 7.608], [1.693, 6.521, 8.15], [4.969, 1.217, 3.282], [6.153, 7.521, 10.024], [7.044, 5.402, 7.927], [0.384, 10.36, 4.457], [3.953, 3.601, 1.495], [4.594, 6.071, 1.374], [7.206, 0.212, 4.29], [1.326, 2.701, 0.486], [3.182, 6.089, 5.9], [2.927, 8.571, 1.738], [5.728, 8.755, 1.448], [1.498, 0.45, 2.372], [7.554, 5.412, 0.233], [10.243, 5.457, 7.126], [6.257, 10.464, 9.259], [6.554, 2.671, 5.207], [9.393, 1.22, 3.491], [0.894, 0.369, 7.296], [5.656, 2.151, 10.41], [4.891, 7.172, 3.935], [5.047, 4.531, 9.563], [10.409, 0.948, 0.032], [9.019, 0.04, 8.803], [8.775, 0.119, 6.267], [8.689, 2.579, 9.537], [6.899, 1.151, 1.706], [4.396, 9.658, 7.226], [9.144, 3.27, 1.286], [1.958, 4.104, 6.966], [6.373, 3.619, 2.406], [4.815, 4.02, 7.118], [2.571, 4.229, 9.291], [8.668, 3.885, 3.736], [8.825, 6.166, 5.063], [10.462, 4.864, 10.043], [3.969, 1.695, 7.575], [2.192, 8.568, 6.337], [4.259, 3.746, 4.339], [2.342, 2.046, 5.358], [9.48, 8.536, 5.775], [1.215, 3.418, 3.323], [8.908, 9.347, 0.379], [7.435, 8.49, 7.885], [1.246, 9.759, 10.545], [10.5, 2.699, 5.642], [3.994, 9.058, 9.789], [9.36, 6.145, 2.021], [0.564, 5.319, 4.831], [0.285, 2.881, 8.543], [2.935, 5.557, 3.334], [6.146, 8.608, 5.434], [8.413, 3.815, 6.545], [6.847, 6.151, 2.741], [6.149, 5.356, 5.082], [7.96, 8.617, 3.299], [6.686, 2.334, 7.838], [1.731, 5.603, 0.829], [0.94, 7.784, 3.718], [2.339, 1.007, 9.346], [3.684, 0.869, 0.947], [3.599, 6.564, 9.963], [3.668, 9.647, 4.384]], "Ta": [[5.568, 8.948, 8.527], [8.105, 4.74, 2.019], [3.265, 4.904, 0.213], [5.06, 2.043, 1.516], [0.692, 4.937, 8.397], [10.251, 3.008, 10.517], [4.224, 7.928, 0.581], [1.825, 0.853, 0.423], [4.824, 5.338, 3.304], [8.997, 9.354, 7.445]], "Ti": [[6.581, 4.177, 6.423], [10.213, 9.944, 10.096], [9.593, 4.534, 5.353], [6.457, 5.717, 9.527], [5.18, 2.67, 8.598]], "Y": [[7.696, 7.716, 1.159], [5.674, 9.741, 3.412], [0.574, 7.22, 5.952], [0.743, 5.87, 2.683], [2.172, 9.585, 8.294], [4.576, 1.746, 5.38], [7.571, 0.913, 10.402], [9.182, 1.973, 7.409]]}}, "run_times": ["melt and quench on the learned potential PET-MAD-S 1.6 (with VASP's single points, to correct its pressure), 6 runs (97 to 104 atoms): 7,096 to 14,790 s each on 4 vCPUs (AMD EPYC).", "r²SCAN+rVV10 relaxation in VASP, 6 runs (97 to 104 atoms): 1,033 to 2,668 s each on 16 vCPUs (AMD EPYC).", "r²SCAN response to a field in VASP, 4 runs (97 to 104 atoms): 2,264 to 2,887 s each on 16 vCPUs (AMD EPYC).", "r²SCAN+rVV10 force constants in VASP, 4 runs (97 to 104 atoms): 624 to 2,436 s each on 16 vCPUs (AMD EPYC, Intel Xeon).", "r²SCAN+rVV10 elastic constants in VASP, 6 runs (97 to 104 atoms): 1,327 to 2,570 s each on 16 vCPUs (AMD EPYC, Intel Xeon).", "HSE06 levels in VASP, 4 runs (97 to 104 atoms): 295 to 676 s each on 16 vCPUs (AMD EPYC).", "r²SCAN optical spectrum in VASP, 4 runs (97 to 104 atoms): 547 to 1,564 s each on 16 vCPUs (AMD EPYC, Intel Xeon)."]}